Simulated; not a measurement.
{"formula": "VFe2", "space_group": "I4/mmm", "property": "magnetic ground state among collinear orders", "method": {"name": "r²SCAN", "program": "dft", "known_error": "On metals of V to Ni other than oxides and halides in our tests, it told rightly whether a magnet has a net moment or is an antiferromagnet in 82 of 96, made strong magnets' net moments 14% too large on average, and gave moments to 13 of 22 that have no magnetic order. Its competing phases and elements may have used one too. Put on one zero, their energies agreed within 0.13 meV per atom in nine of ten, but about one magnetic run in fifty ended in another state."}, "notes": ["The moments are spins alone, and a site's is that within a sphere whose radius is about 0.4 of its atom's shortest bond.", "Moments that are too large can reverse the polarisation's sign, as they do in iron.", "In our tests r²SCAN made most magnetic metals' net moments too large, a few by over half. A weak moment can be several times too large, and even a large one may not be real."], "caution": "Some of these results are doubtful; see the notes after them.", "structure": {"cell": {"a": 2.941, "c": 8.515}, "sites": [["V", "2a", 0, 0, 0], ["Fe", "4e", 0, 0, 0.3334]], "relaxed_in": "r²SCAN", "starting_structure": "a calculated one from the Alexandria database"}, "values": {"magnetic_order": "ferrimagnetic", "kind_of_order_is_decided_in_this_method": true, "net_moment_μB_per_formula_unit": 3.39, "magnetisation_T": 1.07, "site_moments_μB": {"V": -1.38, "Fe": 2.64}, "spin_polarisation_at_fermi_level_percent": -6, "list_of_orders": [{"order": "the ground state's order (spins opposed in all of the Fe–V pairs at 2.52 Å, none of the Fe–Fe pairs at 2.52 Å and none at 2.84 Å)", "energy_meV_per_magnetic_atom": 0}, {"order": "spins opposed in none of the Fe–Fe pairs at 2.52 Å and all at 2.84 Å (no moment on V)", "energy_meV_per_magnetic_atom": 117}, {"order": "spins opposed in half of the Fe–Fe pairs at 2.52 Å and all at 2.84 Å (0.1 μB on V)", "energy_meV_per_magnetic_atom": 283}]}, "ground_state": {"method": "r²SCAN", "program": "dft", "energy_above_hull_meV_per_atom": 0}, "notes_on_the_results": {"notes": ["By their coarse meshes of k-points, the list's energies can be several meV off.", "The polarisation is averaged over about 0.1 eV, and is negative since it favours the minority spin.", "Spins are opposed in all of the Fe–V pairs at 2.52 Å and in none of the Fe–Fe pairs at 2.84 Å.", "This is the lowest state found from 12 collinear starts. The list's distances and energies, per V or Fe atom, are from rougher runs with fewer k-points, on the structure relaxed from parallel spins. Some spins of a parallel start turned over by themselves, so there is no relaxed parallel state to compare with. The list leaves out further states, from +310 up."]}}